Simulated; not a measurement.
{"formula": "Sr3TaN3", "space_group": "P6_3/m", "property": "Bader charges", "method": {"name": "r²SCAN, with Bader's analysis of the density", "program": "our DFT code", "known_error": "In our tests on over 100 crystals, our DFT code's and VASP's mean charges of an element differed by 0.01 e in the median, and by about 0.3 e at most, in perchlorates, where our DFT code's match a calculation with all the electrons."}, "notes": ["A Bader charge is not an oxidation state: in a salt it's usually smaller, and in an alloy it also counts how the atoms share the space.", "Our own script averages the atoms' charges, and gives any maximum of the density on a bond between two like atoms of a non-metal or metalloid to those atoms.", "The values leave out spin–orbit coupling.", "The remaining notes are on the crystal's structure and ground state.", "The gap in r²SCAN is typically 20 to 30% too narrow, by our tests."], "values": {"mean_charges_e": {"Sr": 1.43, "Ta": 1.26, "N": -1.85}, "mean_basin_volumes_Å3": {"Sr": 20.0, "Ta": 22.6, "N": 21.8}}, "structure": {"cell": {"a": 7.901, "c": 5.482}, "sites": [["Sr", "6h", 0.357, 0.1147, 0.25], ["Ta", "2c", "1/3", "2/3", 0.25], ["N", "6h", 0.1328, 0.74, 0.25]], "relaxed_in": "r²SCAN", "starting_structure": "a calculated one from the Alexandria database"}, "ground_state": {"method": "r²SCAN", "program": "our DFT code", "energy_above_hull_meV_per_atom": 92, "magnetic_order": "none"}, "run_times": {"this_property": ["Our DFT code, r²SCAN single point with Bader charges (14 atoms, 175 k-points): 15 s on 4 vCPUs (AMD EPYC)."]}}